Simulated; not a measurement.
{"formula": "Ti2V2Mn", "space_group": "I4/mmm", "property": "relaxed structure and formation energy", "method": {"name": "r²SCAN", "program": "dft", "known_error": "On magnetic metals in our tests, it missed measured formation enthalpies by 0.08 eV per atom and volumes by 2% on average. Its competing phases and elements may have used any of our builds. Put on one zero, their energies agreed within 0.13 meV per atom in nine of ten, but about one magnetic run in fifty ended in another state."}, "notes": ["A learned potential took the relaxation's first steps, and DFT finished it. No distortion of lower symmetry was looked for, except any that an order of spins or orbitals brings, so the crystal may be unstable against one.", "The hull is built from a list of measured and predicted phases of these elements, in the same method. Most of those were relaxed by a learned potential and then loosely by DFT, which in a few left the potential's cell as it was.", "In our tests the cohesive energies of 22 transition metals missed by 0.4 eV per atom on average, and a compound carries its elements' errors in proportion.", "The states at the Fermi level are averaged over about 0.1 eV.", "The formation energy is relative to ω-Ti (lower in r²SCAN than its usual form), bcc V and antiferromagnetic δ-Mn (lower in r²SCAN than its usual form).", "Our list of phases has no other structure of this formula, so none was compared.", "r²SCAN can give a metal moments that are too large, or that the real one lacks, and can choose the wrong order."], "structure": {"cell": {"a": 3.077, "c": 15.544}, "sites": [["Ti", "4e", 0, 0, 0.3973], ["V", "4e", 0, 0, 0.2109], ["Mn", "2a", 0, 0, 0]], "relaxed_in": "r²SCAN", "before_relaxation": {"source": "a calculated one from the Alexandria database", "space_group": "I4/mmm", "cell": {"a": 3.048, "c": 15.199}, "sites": [["Ti", "4e", 0, 0, 0.4059], ["V", "4e", 0, 0, 0.2104], ["Mn", "2a", 0, 0, 0]]}}, "values": {"formation_energy_eV_per_atom": -0.012, "energy_above_hull_meV_per_atom": 83, "cohesive_energy_eV_per_atom": 4.4, "band_gap_eV": 0.0, "states_at_fermi_level_per_eV_per_atom": 1.21, "unenhanced_sommerfeld_coefficient_mJ_per_K2_per_mol_of_atoms": 2.85, "density_g_per_cm3": 5.7, "volume_Å3_per_atom": 14.71, "magnetic_order": "antiferromagnetic", "kind_of_order_is_decided_in_this_method": true, "net_moment_μB_per_formula_unit": 0.0, "dimensions_of_bonding": 3, "is_polar": false, "nearest_neighbours_Å": {"V–V": 2.49, "Ti–Mn": 2.7}, "neighbours": {"Ti": "4 Mn at 2.70 Å, 5 V (4 at 2.75 and 1 at 2.90 Å) and 5 Ti (4 at 3.08 and 1 at 3.19 Å)", "V": "8 V (4 at 2.49 and 4 at 3.08 Å) and 5 Ti (4 at 2.75 and 1 at 2.90 Å)", "Mn": "8 Ti at 2.70 Å and 4 Mn at 3.08 Å"}, "shortest_distances_of_other_pairs_Å": {"V–Mn": 3.28}, "lowest_mixture_of_other_formulas": [{"formula": "VMn", "space_group": "Pm-3m", "share_of_atoms": 0.4, "formation_energy_eV_per_atom": -0.224, "structure_is_from": "the Materials Project"}, {"formula": "TiV2", "space_group": "I4/mmm", "share_of_atoms": 0.3, "formation_energy_eV_per_atom": -0.016, "structure_is_from": "Alexandria"}, {"formula": "Ti", "share_of_atoms": 0.3}], "energy_above_that_mixture_meV_per_atom": 83}, "run_times": {"relaxation_and_ground_state": ["The learned potential PET-OMat, first guess at the structure, which DFT may not use (5 atoms): 10 s on 4 vCPUs (AMD EPYC).", "r²SCAN single point, 9 runs: from 8 s (5 atoms, 512 k-points, spin-polarised, light settings) to 56 s (10 atoms, 256 k-points, spin-polarised, light settings) on 4 vCPUs, summing to 3.0 min.", "r²SCAN single point, 4 runs (spin-polarised, light settings): from 12 s (10 atoms, 288 k-points) to 30 s (20 atoms, 144 k-points) on 16 vCPUs (AMD EPYC), summing to 72 s.", "r²SCAN relaxation, 2 runs (5 atoms, 576 k-points): 17 s (6 steps) and 30 s (spin-polarised, 11 steps) on 4 vCPUs (AMD EPYC).", "r²SCAN relaxation, 2 runs (10 atoms, spin-polarised): 15 s (576 k-points, 5 steps) and 16 s (280 k-points, 9 steps) on 16 vCPUs (AMD EPYC).", "r²SCAN single point (5 atoms, 512 k-points, spin-polarised, light settings): 17 s on 4 vCPUs (AMD EPYC).", "r²SCAN single point with band energies (10 atoms, 576 k-points, bands at 162 k-points, spin-polarised): 18 s on 16 vCPUs (AMD EPYC).", "Together these used 49 vCPU-minutes."]}}